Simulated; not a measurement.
{"formula": "RbTlZrS3", "space_group": "P2_1/m", "property": "effective masses", "method": {"name": "r²SCAN+rVV10 without spin–orbit coupling or phonons, as the bare bands' conductivity masses, averaged over each edge's carriers at 300 K", "program": "The DFT code and BoltzTraP2 26.3.1", "known_error": "In our tests against HSE06 with spin–orbit coupling, r²SCAN's mean masses were 8% off for the electrons of 12 semiconductors and 13% off for the holes of nine, which were mostly too light."}, "notes": ["The layers lie in the ab plane.", "A carrier's mass is the harmonic mean over directions.", "The distance to the next band is the least at one k-point, among the states within 0.1 eV of the edge.", "Coordinates of k are in the reciprocal axes of the conventional cell.", "The remaining notes are on the crystal's structure and ground state.", "The gap in r²SCAN+rVV10 is typically 20 to 30% too narrow, by our tests."], "values": {"electron_mass_mₑ": 1.4, "electron_masses_by_direction_mₑ": {"along b": 0.5, "at 19° from c": 11, "at 19° from the normal to the bc plane": 39}, "electron_mass_within_layers_mₑ": 0.98, "electron_density_of_states_mass_mₑ": 3.6, "effective_density_of_conduction_states_at_300_K_per_cm3": 1.7e+20, "conduction_bottom_at": "near k = (0.17, 0, −0.35)", "distance_to_the_next_conduction_band_eV": 0.22, "hole_mass_mₑ": 0.74, "hole_masses_by_direction_mₑ": {"at 17° from the normal to the ab plane": 0.35, "along b": 1.6, "at 17° from a": 1.6}, "hole_mass_within_layers_mₑ": 1.4, "hole_density_of_states_mass_mₑ": 0.98, "effective_density_of_valence_states_at_300_K_per_cm3": 2.4e+19, "valence_top_at": "zone-boundary point k = (0, 0, 0.5)", "distance_to_the_next_valence_band_eV": 0.45}, "structure": {"cell": {"a": 8.176, "b": 3.82, "c": 10.267, "beta": 97.42}, "sites": [["Rb", "2e", 0.0922, 0.25, 0.1702], ["Tl", "2e", 0.7499, 0.25, 0.4952], ["Zr", "2e", 0.4044, 0.25, 0.8343], ["S", "2e", 0.1445, 0.25, 0.6891], ["S", "2e", 0.4717, 0.25, 0.2874], ["S", "2e", 0.6871, 0.25, 0.0117]], "relaxed_in": "r²SCAN+rVV10", "starting_structure": "a calculated one, made by putting other elements into a structure from the Materials Project or the Crystallography Open Database and relaxing it with the learned potential PET-OMat"}, "ground_state": {"method": "r²SCAN+rVV10", "program": "dft", "energy_above_hull_meV_per_atom": 0, "magnetic_order": "none"}, "notes_on_the_results": {"notes": ["The conduction band comes within 0.02 eV of its bottom at the zone-boundary point k = (0, 0, 0.5) too."]}, "run_times": {"this_property": ["r²SCAN+rVV10 single point with band energies, 6 runs (12 atoms, 30 k-points): from 7 s (bands at 50 k-points) to 24 s (bands at 213 k-points) on 16 vCPUs, summing to 94 s.", "r²SCAN+rVV10 single point with band energies (12 atoms, 30 k-points, bands at 1 k-point): 7 s on 4 vCPUs (Intel Xeon).", "BoltzTraP2, band interpolation and Boltzmann transport (12 atoms, 4 bands, 740 irreducible k-points): 25 s on 4 vCPUs (Intel Xeon).", "Together these used 27 vCPU-minutes."]}}